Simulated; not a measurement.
{"material": "amorphous Ge₄₆S₅₄", "family": "infrared chalcogenide glasses", "design": {"base": "Ge", "second": "S", "second_percent": 54, "third": null, "third_percent": 0, "fourth": null, "fourth_percent": 0}, "nominal_atomic_percent": {"Ge": 46.0, "S": 54.0}, "method": "One cell of this glass, which learned potentials quenched from the melt and DFT then relaxed. One cell's values scatter about the glass's. The melts were cooled under a load, which was chosen to bring six trial glasses near their measured densities. So fast a quench leaves more disorder than a real glass has, and the composition may really crystallise or unmix. VASP then calculated the cells in r²SCAN+rVV10 at one k-point, without spin. A cell counts as relaxed if no force is over 0.15 eV/Å. A learned potential proposes how the ions follow a strain or a field, and directions in which it slides are pinned. That can leave one cell's modulus a fifth too high. The moduli are Voigt's averages, an upper bound. Neighbours are counted within 0.4 Å of the sum of their covalent radii but not across four-membered rings, and their means are over the atoms. The mean bond length averages each kind of bond's median. The formation energy is from the elements' crystals and molecules, whose runs had their own cutoff and k-meshes, with no correction. The electrons' responses are plain r²SCAN's. The spectrum is of independent electrons on a finer mesh, with the empty bands raised by HSE06's shift. Tauc's line is fitted where α is 100,000 to 400,000 per cm. The index is at 1550 nm, from that spectrum alone. The index leaves out the defects' absorption, below the Tauc gap or under 0.25 eV in r²SCAN. A nearly gapless cell's index can be a fifth from the others'.", "check_against_measurements": {"summary": "Against measurements on chalcogenide films and glasses, this method's mean error, and its root-mean-square error in a change, were: density 3% low and 4% (32 cases, and 1 with no value); Young's modulus 14% low and 20% (32 cases); index 7% high and 11% (18 cases); dielectric constant κ 4% high and 24% (8 cases, and 2 with no value); Tauc gap 22% low and 29% (27 cases). Over amorphous materials of all sorts, they were 1% high and 2% for 50 bond lengths, and 1% high and 13% for 53 coordination numbers. Between like materials the Tauc gap did no better than predicting no change. There were too few cases to judge dielectric constant κ. No formation energy or thermal conductivity was compared.", "properties": {"density": {"bar": "met", "least_change_taken_as_resolved": "10%"}, "Young's modulus": {"bar": "missed, with an error in a change of 20%, against a bar of 13% and 44% for predicting no change", "least_change_taken_as_resolved": "22%"}, "refractive index": {"bar": "missed, with an error in a change of 11%, against a bar of 3.5% and 22% for predicting no change", "least_change_taken_as_resolved": "13%"}, "mean bond length": {"bar": "missed, with an error in a change of 2.7% among films, against a bar of 2% and 22% for predicting no change", "least_change_taken_as_resolved": "4%"}, "mean coordination number": {"bar": "missed, with an error in a change of 13% (15% among films), against a bar of 10% and 69% for predicting no change", "least_change_taken_as_resolved": "17%"}}, "failed": {"Tauc gap, between like materials": "an error in a change of 29%, against a bar of 9% and 24% for predicting no change"}}, "atoms_in_the_cell": {"Ge": 46, "S": 54}, "density_g_per_cm3": 3.465, "youngs_modulus_gpa": 27.175, "mean_coordination": 2.86, "mean_bond_length_angstrom": 2.319, "formation_energy_ev_per_atom": -0.201, "static_dielectric_constant": 14.588, "refractive_index": 2.785, "tauc_gap_ev": 1.228, "bulk_modulus_gpa": 22.754, "shear_modulus_gpa": 10.444, "electronic_dielectric_constant": 7.434, "hse06_gap_between_levels_at_gamma_ev": 1.595, "failures": [], "structure_from_the_learned_potential": {"cubic_cell_side_angstrom": 13.409, "positions_angstrom": {"Ge": [[3.928, 6.317, 10.62], [6.36, 9.363, 4.105], [1.484, 4.646, 2.559], [2.989, 3.219, 13.369], [9.928, 4.657, 7.796], [9.615, 8.256, 5.965], [3.165, 6.545, 8.234], [6.499, 2.738, 9.205], [5.251, 12.836, 3.678], [10.067, 10.493, 8.69], [0.941, 10.082, 2.785], [2.259, 10.345, 13.21], [10.127, 10.67, 12.134], [6.717, 8.375, 7.775], [10.06, 4.988, 11.09], [8.633, 4.173, 0.917], [1.497, 12.58, 12.344], [13.388, 2.756, 9.337], [12.305, 4.343, 13.352], [13.045, 6.197, 7.034], [2.591, 9.475, 10.94], [3.212, 4.627, 5.714], [0.106, 6.865, 4.685], [11.913, 7.489, 8.929], [2.683, 5.832, 12.783], [12.501, 13.216, 12.56], [6.289, 5.323, 12.849], [8.541, 12.279, 1.323], [13.138, 12.754, 8.575], [3.073, 0.667, 0.037], [3.555, 9.712, 6.383], [8.538, 2.785, 5.371], [2.802, 1.557, 8.732], [11.155, 11.748, 3.556], [1.77, 11.709, 10.024], [0.028, 1.351, 2.396], [5.412, 0.543, 6.528], [9.6, 12.886, 6.258], [3.177, 1.95, 3.838], [12.513, 7.614, 11.431], [4.963, 12.422, 13.365], [3.191, 11.125, 3.55], [11.897, 5.66, 3.136], [8.756, 9.905, 1.853], [9.369, 3.993, 3.305], [5.543, 13.262, 10.075]], "S": [[6.92, 11.456, 4.45], [12.093, 6.286, 0.978], [12.497, 0.794, 10.346], [11.96, 9.533, 7.959], [0.962, 2.806, 4.083], [10.049, 9.071, 0.281], [8.533, 9.982, 7.139], [3.578, 12.807, 8.947], [5.365, 10.261, 7.45], [2.319, 0.297, 2.211], [9.73, 6.789, 8.486], [13.317, 9.06, 4.535], [9.892, 3.282, 9.532], [2.421, 11.49, 5.765], [9.131, 12.618, 12.624], [4.489, 2.562, 7.64], [3.629, 3.655, 2.224], [6.047, 5.343, 10.609], [10.321, 3.235, 12.96], [4.134, 8.909, 4.241], [9.082, 9.618, 10.471], [4.296, 10.463, 0.827], [4.645, 6.401, 0.453], [1.236, 8.744, 1.025], [9.807, 13.406, 2.768], [12.631, 5.084, 11.242], [11.823, 12.267, 5.539], [8.228, 6.222, 0.128], [0.998, 1.283, 7.495], [1.229, 7.73, 10.49], [6.513, 13.307, 1.415], [8.005, 4.527, 6.679], [11.766, 4.412, 6.546], [6.979, 0.26, 8.396], [2.131, 2.713, 10.438], [6.728, 3.242, 0.228], [7.242, 7.754, 5.417], [10.216, 12.661, 8.585], [9.772, 6.178, 3.695], [2.115, 8.433, 7.48], [0.531, 2.754, 0.333], [6.941, 8.666, 2.063], [9.993, 9.784, 3.707], [2.23, 6.275, 4.191], [6.677, 1.681, 4.892], [4.734, 6.074, 6.744], [12.751, 11.529, 2.02], [11.52, 3.42, 3.005], [12.209, 11.054, 11.565], [10.227, 1.75, 6.285], [5.847, 11.573, 11.449], [5.424, 1.766, 11.086], [4.593, 8.497, 10.626], [1.553, 4.987, 7.578]]}}, "structure_relaxed_by_dft": {"cubic_cell_side_angstrom": 13.446, "positions_angstrom": {"Ge": [[3.897, 6.305, 10.607], [6.44, 9.359, 4.217], [1.425, 4.498, 2.516], [3.165, 3.068, 0.097], [9.888, 4.68, 7.737], [9.67, 8.19, 6.038], [3.149, 6.546, 8.229], [6.532, 2.865, 9.147], [5.357, 12.789, 3.703], [10.119, 10.58, 8.664], [1.064, 10.035, 2.824], [2.396, 10.299, 13.257], [10.217, 10.699, 12.144], [6.752, 8.461, 7.875], [9.885, 4.997, 11.14], [8.442, 4.148, 0.831], [1.616, 12.55, 12.53], [13.386, 2.794, 9.43], [12.189, 4.311, 0.103], [13.015, 6.234, 7.003], [2.511, 9.453, 10.952], [3.098, 4.672, 5.687], [0.021, 6.905, 4.637], [11.885, 7.556, 8.887], [2.607, 5.653, 12.708], [12.633, 13.197, 12.716], [6.104, 5.478, 12.972], [8.677, 12.3, 1.334], [13.127, 12.84, 8.848], [3.236, 0.564, 0.168], [3.586, 9.748, 6.447], [8.56, 2.784, 5.227], [2.759, 1.57, 8.737], [11.338, 11.742, 3.564], [1.82, 11.819, 10.163], [0.264, 1.252, 2.28], [5.374, 0.608, 6.517], [9.676, 12.909, 6.196], [3.164, 2.022, 4.047], [12.388, 7.477, 11.433], [5.114, 12.386, 13.399], [3.288, 11.091, 3.57], [11.793, 5.889, 2.992], [8.856, 9.93, 1.878], [9.351, 4.033, 3.168], [5.646, 13.418, 10.089]], "S": [[7.027, 11.456, 4.552], [12.095, 6.576, 0.907], [12.448, 0.899, 10.579], [11.989, 9.609, 7.894], [0.917, 2.786, 4.138], [9.973, 9.052, 0.184], [8.582, 9.996, 7.134], [3.636, 12.897, 9.036], [5.382, 10.349, 7.517], [2.533, 0.218, 2.39], [9.681, 6.861, 8.354], [0.057, 9.136, 4.638], [9.788, 3.317, 9.464], [2.517, 11.558, 5.772], [9.273, 12.663, 12.659], [4.405, 2.596, 7.606], [3.675, 3.652, 2.367], [6.053, 5.446, 10.706], [9.842, 3.209, 12.79], [4.202, 8.873, 4.351], [9.201, 9.647, 10.455], [4.489, 10.372, 0.747], [4.398, 6.574, 0.424], [1.358, 8.716, 1.05], [9.986, 13.394, 2.776], [12.406, 5.093, 11.213], [11.946, 12.313, 5.56], [8.086, 6.272, 0.203], [0.93, 1.202, 7.56], [1.209, 7.598, 10.715], [6.655, 13.321, 1.421], [7.993, 4.514, 6.559], [11.748, 4.425, 6.526], [7.013, 0.423, 8.351], [2.143, 2.71, 10.482], [6.36, 3.423, 0.425], [7.259, 7.727, 5.539], [10.209, 12.751, 8.588], [9.643, 6.25, 3.589], [2.124, 8.475, 7.564], [0.895, 2.537, 0.373], [7.034, 8.686, 2.174], [10.208, 9.767, 3.649], [2.12, 6.255, 4.123], [6.669, 1.696, 4.804], [4.694, 6.071, 6.722], [12.981, 11.549, 2.053], [11.557, 3.603, 2.928], [12.335, 11.05, 11.641], [10.287, 1.746, 6.087], [5.979, 11.675, 11.42], [5.601, 1.884, 11.104], [4.521, 8.503, 10.596], [1.483, 5.021, 7.572]]}}, "run_times": ["melt and quench on a learned NEP in LAMMPS, and an anneal on PET-MAD-S 1.6, 6 runs (100 atoms): 1,341 to 1,372 s each on 4 vCPUs (AMD EPYC).", "r²SCAN+rVV10 relaxation in VASP, 6 runs (100 atoms): 230 to 1,018 s each on 16 vCPUs (AMD EPYC, Intel Xeon).", "r²SCAN response to a field in VASP, 4 runs (100 atoms): 980 to 1,982 s each on 16 vCPUs (AMD EPYC, Intel Xeon).", "r²SCAN+rVV10 force constants in VASP, 4 runs (100 atoms): 385 to 956 s each on 16 vCPUs (AMD EPYC, Intel Xeon).", "r²SCAN+rVV10 elastic constants in VASP, 6 runs (100 atoms): 593 to 969 s each on 16 vCPUs (AMD EPYC, Intel Xeon).", "HSE06 levels in VASP, 4 runs (100 atoms): 117 to 204 s each on 16 vCPUs (AMD EPYC, Intel Xeon).", "r²SCAN optical spectrum in VASP, 4 runs (100 atoms): 428 to 664 s each on 16 vCPUs (AMD EPYC, Intel Xeon)."]}